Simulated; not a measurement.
{"formula": "InAlS2", "space_group": "C2/m", "property": "band gap", "method": {"name": "HSE06, without phonons or spin–orbit coupling, but for the values that name the coupling", "program": "dft", "known_error": "In our tests HSE06 closed several narrow gaps, of up to 0.3 eV, and an optical one of 0.75 eV. A zero can also be false where the real crystal has a lower symmetry."}, "notes": ["The calculation keeps the crystal's symmetry, so it could miss a gap that needs orbitals or charges to order, or atoms to pair.", "The change that spin–orbit coupling makes to the gap is from HSE06 made self-consistent with it."], "values": {"band_gap_eV": 0.0, "band_gap_with_spin_orbit_eV": 0.0}, "structure": {"cell": {"a": 10.405, "b": 5.781, "c": 6.611, "beta": 92.89}, "sites": [["In", "4i", 0.2314, 0, 0.5504], ["Al", "4g", 0, 0.2536, 0], ["S", "4i", 0.0075, 0, 0.7415], ["S", "4i", 0.3351, 0, 0.9601]], "relaxed_in": "r²SCAN+rVV10", "starting_structure": "a calculated one from the Alexandria database"}, "ground_state": {"method": "r²SCAN+rVV10", "program": "dft", "energy_above_hull_meV_per_atom": 61, "band_gap_eV": 0.0, "magnetic_order": "none"}, "notes_on_the_results": {"notes": ["The valence and conduction bands overlap, by at least 0.04 eV.", "With the coupling, the bands touch or nearly do, so any gap is under 0.05 eV.", "The remaining notes are on the crystal's structure and ground state.", "The crystal lies 61 meV per atom above another structure of this formula, one from OQMD in space group I4/mcm."]}, "run_times": {"this_property": ["HSE06 single point with band energies (8 atoms, 90 k-points, bands at 2 k-points): 14 s on 16 vCPUs (AMD EPYC).", "r²SCAN+SOC single point with band energies (8 atoms, 144 k-points, with a search for the band edges over many further k-points): 12 s on 16 vCPUs (AMD EPYC).", "HSE06+SOC single point with band energies (8 atoms, 90 k-points, bands at 1 k-point): 81 s on 16 vCPUs (AMD EPYC).", "r²SCAN single point (8 atoms, 48 k-points): 6 s on 4 vCPUs (AMD EPYC).", "r²SCAN single point (8 atoms, 486 k-points): 8 s on 16 vCPUs (AMD EPYC).", "r²SCAN single point with band energies (8 atoms, 240 k-points, bands at 315 k-points): 9 s on 16 vCPUs (AMD EPYC).", "r²SCAN single point with band energies (8 atoms, 240 k-points, bands at 20 k-points): 12 s on 4 vCPUs (AMD EPYC).", "Together these used 34 vCPU-minutes."]}}